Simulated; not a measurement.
{"formula": "KFeCl4", "space_group": "Pnna", "property": "band gap", "method": {"name": "HSE06, without phonons or spin–orbit coupling", "program": "dft", "known_error": "In our tests on 44 magnetic insulators of 3d metals, HSE06 missed the measured gap, mostly an edge of absorption, by 0.7 eV on average, and was usually too wide."}, "notes": ["Excitations within a partly filled d shell can absorb light far below this gap.", "Coordinates of k are in the reciprocal axes of the conventional cell.", "The remaining notes are on the crystal's structure and ground state.", "r²SCAN+U+rVV10 can choose the wrong magnetic order, or give one to a crystal that really has none."], "structure": {"cell": {"a": 7.296, "b": 9.642, "c": 9.531}, "sites": [["K", "4d", 0.1787, 0.25, 0.25], ["Fe", "4c", 0.25, 0, 0.6838], ["Cl", "8e", 0.0086, 0.0455, 0.8165], ["Cl", "8e", 0.1674, 0.679, 0.9468]], "relaxed_in": "r²SCAN+U+rVV10 (U = 2.5 eV on Fe)", "starting_structure": "a calculated one from the Materials Cloud three-dimensional crystals database, as copied in the data set Massive Atomic Diversity"}, "values": {"band_gap_eV": 3.76, "gap_type": "indirect, but nearly direct", "valence_top_at": "zone-boundary point k = (0.5, 0, 0)", "conduction_bottom_at": "Γ", "least_direct_gap_eV": 3.77, "least_direct_gap_at": "zone-boundary point k = (0.5, 0, 0)", "sizes_of_the_largest_moments_within_atomic_spheres_μB": {"Fe": 3.95, "Cl": 0.14}}, "ground_state": {"method": "r²SCAN+U+rVV10", "program": "dft", "energy_above_hull_meV_per_atom": 0, "band_gap_eV": 2.87, "magnetic_order": "antiferromagnetic"}, "notes_on_the_results": {"notes": ["The remaining notes are on the crystal's structure and ground state.", "The crystal's relaxation began in space group P2_1/c with 24 atoms in the primitive cell, and ended within 0.03 Å of the higher symmetry of space group Pnna."]}, "run_times": {"this_property": ["HSE06 single point with band energies (24 atoms, 12 k-points, bands at 7 k-points, spin-polarised): 2.3 min on 32 vCPUs (AMD EPYC)."]}}